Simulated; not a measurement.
{"formula": "PtSi", "space_group": "P4/nmm", "property": "electric field gradients and quadrupole couplings", "method": {"name": "r²SCAN", "program": "dft", "known_error": "These runs use's own PAW data, which differ from the ground state's."}, "notes": ["The gradients are for atoms at rest. Vzz is the tensor's principal value of largest size.", "Spin–orbit coupling is left out, which can move the gradients at and beside Pt. In our tests it moved some heavy elements' by next to nothing, and Bi's in Bi₂Se₃ by over half.", "We haven't compared a gradient at Pt with measurement, so the known error doesn't cover it."], "caution": "Some of these results are doubtful; see the notes after them.", "structure": {"origin_choice": 2, "cell": {"a": 3.43, "c": 4.937}, "sites": [["Pt", "2c", 0.25, 0.25, 0.1783], ["Si", "2c", 0.25, 0.25, 0.6674]], "relaxed_in": "r²SCAN", "starting_structure": "a calculated one from the Alexandria database"}, "values": {"sites": {"Pt": {"Vzz_1e21_V_per_m2": -13.4, "asymmetry": 0.0, "Vzz_axis": "along c (towards a neighbouring Si)"}, "Si": {"Vzz_1e21_V_per_m2": -3.23, "asymmetry": 0.0}}}, "ground_state": {"method": "r²SCAN", "program": "dft", "energy_above_hull_meV_per_atom": 71, "magnetic_order": "none"}, "notes_on_the_results": {"notes": ["By Löwdin's projections in the DFT code, Pt's d orbitals hold 8.96 electrons, and dxy + dx²−y² − (dxz + dyz)/2 − dz² is +0.08, with z along the axis of Vzz. These counts move charge from anions to cations, so they compare only between sites with like neighbours, and to about 0.03 electron. A positive imbalance makes Vzz more positive, but uneven p orbitals, which aren't counted, often outweigh it.", "The gradient at Pt is what is left of large parts that cancel.", "At Si, a coarser mesh of k-points may change the gradient by up to a quarter, or by 0.04 × 10²¹ V/m² where it is small.", "The remaining notes are on the crystal's structure and ground state.", "The crystal lies 71 meV per atom above another structure of this formula, a measured one (COD 2106969) in space group Pnma."]}, "run_times": {"this_property": ["r²SCAN single point with electric field gradients (4 atoms, 16,928 k-points): 86 s on 4 vCPUs (Intel Xeon).", "r²SCAN single point with electric field gradients on a coarser k-mesh as a check (4 atoms, 6,760 k-points): 23 s on 4 vCPUs (Intel Xeon).", "r²SCAN single point (4 atoms, 3,528 k-points): 9 s on 4 vCPUs (AMD EPYC).", "Together these used 7.9 vCPU-minutes."]}}